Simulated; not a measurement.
{"formula": "BaMgAs2", "space_group": "I4/mmm", "property": "plasma frequency and Fermi velocity", "method": {"name": "r²SCAN+rVV10", "program": "The DFT code and BoltzTraP2 26.3.1", "known_error": "In our tests on 28 metals, its plasma frequencies missed the measured ones by 13% in the median and were mostly too high, most of all in the magnets Fe and FeSn, at 1.7 and 2.6 times the measured."}, "notes": ["BoltzTraP2 interpolated the bands from 15031 irreducible k-points. The sums over the Fermi surface are at 300 K, without spin–orbit coupling. The plasma frequency is Drude's, unscreened. All electrons are taken to have one mean free path λ, which isn't calculated. Correlations that make electrons heavier are left out."], "caution": "Some of these results are doubtful; see the notes after them.", "values": {"plasma_frequency_eV": 3.57, "rms_fermi_velocity_1e5_m_per_s": 7.15, "resistivity_times_mean_free_path_1e-16_ohm_m2": 45.1, "lowest_plasma_frequency_eV": null, "highest_plasma_frequency_eV": 4.37, "resistivity_times_mean_free_path_along_best_axis_1e-16_ohm_m2": 30.3, "resistivity_times_mean_free_path_along_worst_axis_1e-16_ohm_m2": null}, "structure": {"cell": {"a": 4.23, "c": 23.799}, "sites": [["Ba", "4e", 0, 0, 0.1094], ["Mg", "4d", 0, 0.5, 0.25], ["As", "4c", 0, 0.5, 0], ["As", "4e", 0, 0, 0.317]], "relaxed_in": "r²SCAN+rVV10", "starting_structure": "a calculated one from the Open Quantum Materials Database"}, "ground_state": {"method": "r²SCAN+rVV10", "program": "dft", "energy_above_hull_meV_per_atom": 90, "magnetic_order": "none"}, "notes_on_the_results": {"notes": ["The plasma frequency is 4.37 eV in the ab plane and 0.24 along c, with a root mean square of 3.57. On their own k-mesh, these sums have 0.25 states per eV and atom at the Fermi level.", "The resistivity times λ is 30.3 × 10⁻¹⁶ Ω m² in the ab plane and 1800 along c, with a harmonic mean of 45.1. A product of over 999 isn't given as a value, since it is only rough, and the k-mesh's noise can make it far too low.", "The figures for the poorest direction aren't settled, since a plasma frequency differs by 0.11 eV between the two densest k-meshes that were used.", "The remaining notes are on the crystal's structure and ground state.", "Another structure of this formula, one from Alexandria in space group Fmm2, lies 46 meV per atom below the crystal."]}, "run_times": {"this_property": ["r²SCAN+rVV10 single point with band energies (8 atoms, 243 k-points, bands at 51 k-points): 21 s on 4 vCPUs (Intel Xeon).", "r²SCAN+rVV10 single point with band energies, 18 runs (8 atoms, 243 k-points): from 10 s (bands at 106 k-points) to 91 s (bands at 2,612 k-points) on 16 vCPUs (Intel Xeon), summing to 9.2 min.", "BoltzTraP2, band interpolation and Boltzmann transport, 5 runs (8 atoms, 4 bands): from 4 s (51 irreducible k-points) to 25 s (1,872 irreducible k-points) on 4 vCPUs (AMD EPYC), summing to 51 s.", "BoltzTraP2, band interpolation and Boltzmann transport, 2 runs (8 atoms, 4 bands): 2.0 min (5,225 irreducible k-points) and 21 min (15,031 irreducible k-points) on 32 vCPUs (Intel Xeon).", "Together these used 15 vCPU-hours."]}}